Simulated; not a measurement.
{"formula": "TiTe2", "space_group": "P-3m1", "property": "relaxed structure and ground state", "method": {"name": "PBEsol", "program": "dft", "in_general": "The crystal is relaxed with density functional theory in a plane-wave PAW code, using PBEsol, a GGA functional, with spin. DFT starts from a learned potential's guess (PET-MAD or PET-OMat) where that lies near the starting structure, and from the starting structure too where the guess goes far. A few collinear magnetic orders are tried wherever a moment survives, and the relaxation keeps the starting symmetry unless such an order lowers it. All this is at 0 K, for perfectly ordered crystals, without zero-point energy, spin–orbit coupling, a Hubbard U or long-range dispersion forces."}, "values": {"volume_Å3_per_atom": 25.4, "density_g_per_cm3": 6.6, "formation_energy_eV_per_atom": -0.714, "band_gap_eV": 0.0, "magnetic_order": "none"}, "structure": {"cell": {"a": 3.695, "c": 6.444}, "sites": [["Ti", "1a", 0, 0, 0], ["Te", "2d", "1/3", "2/3", 0.2674]], "relaxed_in": "PBEsol", "starting_structure": "a measured one from the Crystallography Open Database", "before_relaxation": {"space_group": "P-3m1", "cell": {"a": 3.777, "c": 6.498}, "sites": [["Ti", "1a", 0, 0, 0], ["Te", "2d", "1/3", "2/3", 0.2628]]}}, "measured": ["Measured at an unlisted temperature: a = 3.777 Å and c = 6.498 Å (Arnaud and Chevreton, Journal of Solid State Chemistry, 1981; COD 1008063). The relaxed volume is 5.1% smaller. In the measured cell, the relaxed fractional coordinates put every atom within 0.03 Å of its measured place."], "notes_on_the_results": {"notes": ["Relaxed TiTe₂: space group P-3m1, 3 atoms in the primitive cell, 25.40 Å³ per atom, 6.60 g/cm³", "Neighbours: Ti has 6 Te at 2.74 Å [TiTe₆ octahedron, angles 85 to 95°]. Te has 3 Ti at 2.74 Å. The shortest Ti–Ti distance is 3.70 Å.", "The strongest bonds, judged by their lengths, form layers, and the shortest contact between those is Te–Te at 3.68 Å.", "Formation energy: −0.714 eV per atom, from ω-Ti (space group P6/mmm; PBEsol puts this form 14 meV per atom lower than hcp Ti) and trigonal Te (space group P3_121).", "Magnetism: no moments. No lower state came from starting with parallel or opposed spins.", "Band gap (PBEsol): none, so it is a metal. The density of states at the Fermi level, averaged over about 0.1 eV, is 0.50 per eV per atom."]}, "run_times": {"this_calculation": ["PBEsol single point, 9 runs: from 3 s (3 atoms, 450 k-points, light settings) to 7 s (6 atoms, 288 k-points, spin-polarised, light settings) on 4 vCPUs, summing to 47 s.", "PBEsol relaxation (3 atoms, 576 k-points, 7 steps): 13 s on 4 vCPUs (AMD EPYC).", "PBEsol relaxation (3 atoms, 3,564 k-points, 5 steps): 13 s on 16 vCPUs (Intel Xeon).", "PBEsol single point with band energies (3 atoms, 648 k-points, bands at 296 k-points): 13 s on 4 vCPUs (Intel Xeon).", "Together these used 8.3 vCPU-minutes."]}}